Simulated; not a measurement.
{"formula": "Mn2P", "space_group": "P-62m", "property": "magnetic ground state among collinear orders", "method": {"name": "r²SCAN", "program": "dft", "known_error": "On metals of V to Ni other than oxides and halides in our tests, it told rightly whether a magnet has a net moment or is an antiferromagnet in 82 of 96, made strong magnets' net moments 14% too large on average, and gave moments to 13 of 22 that have no magnetic order."}, "notes": ["The moments are spins alone, and a site's is that within a sphere whose radius is about 0.4 of its atom's shortest bond.", "A label such as Mn1 counts that element's sites, in the structure's order.", "Moments that are too large can reverse the polarisation's sign, as they do in iron.", "A real form can lie above another if it is made at high pressure or temperature. DFT can also misrank two forms, as r²SCAN puts rutile above anatase, and hcp Co above bcc.", "In our tests r²SCAN made most magnetic metals' net moments too large, a few by over half. A weak moment can be several times too large, and even a large one may not be real.", "r²SCAN's large moments on Mn made several metals' volumes over 5% too large in our tests."], "caution": "Some of these results are doubtful; see the notes after them.", "structure": {"cell": {"a": 6.162, "c": 3.405}, "sites": [["Mn", "3f", 0.4068, 0, 0], ["Mn", "3g", 0.7437, 0, 0.5], ["P", "1a", 0, 0, 0], ["P", "2d", "1/3", "2/3", 0.5]], "relaxed_in": "r²SCAN", "starting_structure": "a measured one from the Crystallography Open Database"}, "values": {"magnetic_order": "ferrimagnetic", "kind_of_order_is_decided_in_this_method": false, "net_moment_μB_per_formula_unit": 4.12, "magnetisation_T": 1.29, "site_moments_μB": {"Mn1": [3.47, 3.24], "Mn2": [2.46, -2.46], "P1": -0.03, "P2": -0.08}, "spin_polarisation_at_fermi_level_percent": -33, "list_of_orders": [{"order": "the ground state's order (spins opposed in 1/3 of the Mn1–Mn2 pairs at 2.67 Å and 1/3 at 2.72 Å)", "energy_meV_per_magnetic_atom": -2.0}, {"order": "parallel spins", "energy_meV_per_magnetic_atom": 0}, {"order": "spins opposed in none of the Mn1–Mn2 pairs at 2.67 Å and 1/3 at 2.72 Å", "energy_meV_per_magnetic_atom": 1.1}, {"order": "spins opposed in 2/3 of the Mn1–Mn2 pairs at 2.67 Å and none at 2.72 Å", "energy_meV_per_magnetic_atom": 7.4}, {"order": "spins opposed in all of the Mn1–Mn2 pairs at 2.67 Å and all at 2.72 Å", "energy_meV_per_magnetic_atom": 60}]}, "measured": ["The measured magnetic order is antiferromagnetic, down to 2 K, by magnetic susceptibility, on a single crystal (Na et al., Chinese Physics Letters, 2020).", "The measured ordered moment of its Mn atoms is 0.84 μB, the largest, on two thirds of the pyramidal Mn, by neutron diffraction, on a polycrystal (quoted by Na et al., Chinese Physics Letters, 2020).", "A real order can be non-collinear, or repeat over a longer distance than any of the few arrangements that are calculated.", "An ordered moment that is measured by neutrons includes the orbital part, and in an antiferromagnet is lowered by zero-point fluctuations of the spins, while a calculated one is the spin within a sphere."], "ground_state": {"method": "r²SCAN", "program": "dft", "energy_above_hull_meV_per_atom": 13}, "notes_on_the_results": {"notes": ["By their coarse meshes of k-points, the list's energies can be several meV off.", "The polarisation is averaged over about 0.1 eV, and is negative since it favours the minority spin.", "The crystal lies 13 meV per atom above another structure of this formula, one built by analogy with a form of V₂P, in space group Pnma.", "The magnetic order is undecided, since the lowest states are too close to rank with confidence. One of them has a net moment of 2.4 μB per formula unit, and the values are for another. Spins are opposed in 1/3 of the Mn1–Mn2 pairs at 2.69 Å and in 2/3 of the Mn2–Mn2 pairs at 2.74 Å.", "This is the lowest state found from 20 collinear starts. The list's distances and energies, per Mn, are from rougher runs with fewer k-points, on the structure relaxed from parallel spins. With the two compared states relaxed and with the full k-points, this state lies 26 meV per Mn below parallel spins. The list leaves out further states, from +11.5 up.", "By our own fit to the orders' energies, the couplings compete. So a non-collinear order, which this search leaves out, is likely to be lower.", "In its magnetic order, a distortion shifts atoms by up to 0.10 Å, which is averaged out in the structure that is given."]}}